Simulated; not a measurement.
{"formula": "Ag2Au4Sn3", "space_group": "C2/m", "property": "Mössbauer parameters", "of": {"nucleus": "119Sn"}, "method": {"name": "r²SCAN", "program": "dft", "known_error": "In our tests its isomer shifts missed 27 measured ones by 0.12 mm/s on average, and its splittings were typically a quarter off, and too large for tin(II)."}, "notes": ["The parameters are for atoms at rest. Velocities are for the γ ray of 23.87 keV. The splitting has the sign of eQVzz, for the excited level's tabulated quadrupole moment Q of −132 mb (Stone, IAEA, INDC(NDS)-0833, 2021). A site's number counts its element's sites in the structure's order.", "The isomer shift is against CaSnO₃ or SnO₂, from the density at the nucleus by a straight line that is fitted to the measured shifts of 27 sites. How well it ranks similar crystals hasn't been tested.", "Spin–orbit coupling is left out, which can move the gradients at and beside Au and Sn. In our tests it moved some heavy elements' by next to nothing, and Bi's in Bi₂Se₃ by over half."], "caution": "The crystal's structure or ground state is in some doubt; see the notes after the results.", "values": {"sites": {"Sn1": {"isomer_shift_mm_per_s": 2.38, "quadrupole_splitting_mm_per_s": -0.88, "Vzz_1e21_V_per_m2": 10.6, "asymmetry": 0.01, "Vzz_axis": "at 68° to its shortest bond (to Au)"}, "Sn2": {"isomer_shift_mm_per_s": 2.34, "quadrupole_splitting_mm_per_s": -0.45, "Vzz_1e21_V_per_m2": 5.48, "asymmetry": 0.03, "Vzz_axis": "along its bonds to Au and Sn"}}, "mean_isomer_shift_mm_per_s": 2.35}, "structure": {"cell": {"a": 7.927, "b": 4.585, "c": 11.345, "beta": 103.52}, "sites": [["Ag", "4i", 0.2663, 0, 0.8023], ["Au", "4i", 0.1006, 0, 0.2969], ["Au", "4i", 0.3657, 0, 0.0954], ["Sn", "2a", 0, 0, 0], ["Sn", "4i", 0.4561, 0, 0.3625]], "relaxed_in": "r²SCAN", "starting_structure": "a calculated one from the Alexandria database"}, "ground_state": {"method": "r²SCAN", "program": "dft", "energy_above_hull_meV_per_atom": 88, "magnetic_order": "none"}, "notes_on_the_results": {"notes": ["By Löwdin's projections, Sn1's valence shell holds 1.73 s and 2.95 p electrons, of which the p orbital along the axis of Vzz holds 0.92 electrons, and the two across it 1.02 each on average; Sn2's valence shell holds 1.66 s and 2.74 p electrons, of which the p orbital along the axis of Vzz holds 0.87 electrons, and the two across it 0.93 each on average. These counts move charge from anions to cations, so they compare only between sites with like neighbours, and to about 0.03 electron. In our tests an imbalance of under 0.2 electron followed the gradient poorly. In a few test crystals an s electron was worth about +3.6 mm/s of shift, and a p electron −0.4.", "The remaining notes are on the crystal's structure and ground state.", "The crystal's relaxation moved far from the starting structure.", "The crystal's structure is within 0.1 Å of space group R-3m."]}, "run_times": {"this_property": ["r²SCAN single point with electric field gradients, 2 runs (9 atoms): 42 s (980 k-points) and 57 s (2,166 k-points) on 16 vCPUs (Intel Xeon).", "r²SCAN single point (9 atoms, 484 k-points): 26 s on 16 vCPUs (Intel Xeon).", "Together these used 33 vCPU-minutes."]}}